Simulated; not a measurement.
{"material": "amorphous Zn₇₄Sn₂₆ oxide", "nominal_atomic_percent": {"O": 55.75, "Sn": 11.5, "Zn": 32.74}, "how_its_cells_were_made": "The learned potential PET-MAD-S 1.6 cooled 6 melts of about 100 atoms (starting temperature 3000 to 3600 K) at 66 to 240 K/ps, with its pressure corrected to DFT's, to 45% of their starting temperature, and then to 300 K in a few ps. VASP, in r²SCAN+rVV10 without spin, then relaxed each glass's atoms and volume at 0 K. Springs kept the hot anions from pairing. So fast a quench leaves more disorder than a real glass has, and the composition may really crystallise or unmix.", "cell": "Number 5 of 6. One cell's values scatter about the glass's.", "atoms_in_the_cell": {"O": 55, "Sn": 11, "Zn": 33}, "structure": {"method": "A learned potential's quench, last relaxed in r²SCAN+rVV10 by our DFT code.", "cubic_cell_side_angstrom": 10.633, "positions_angstrom": {"O": [[5.13, 5.48, 9.67], [8.77, 8.51, 6.97], [2.19, 4.24, 8.61], [4.95, 1.39, 5.71], [9.12, 5.72, 5.46], [6.68, 6.32, 4.02], [6.75, 6.15, 6.91], [2.02, 2.47, 3.33], [3.92, 10.54, 8.46], [5.69, 6.77, 1.42], [2.25, 8.92, 2.99], [7.82, 5.04, 9.55], [7.76, 8.67, 1.55], [1.89, 10.46, 0.93], [1.13, 6.82, 4.9], [7.18, 0.32, 7.74], [10.43, 10.59, 3.32], [4.38, 3.99, 3.96], [2.16, 6.75, 10.37], [9.9, 9.95, 0.47], [0.03, 7.42, 1.81], [7.31, 0.1, 4.44], [0.07, 4.58, 0.16], [3.86, 6.92, 4.79], [1.01, 9.33, 6.12], [1.4, 4.28, 5.8], [9.71, 0.1, 8.49], [3.04, 2.47, 0.5], [0.11, 1.83, 0.48], [4.0, 8.56, 0.32], [7.15, 3.37, 4.6], [4.22, 1.15, 2.82], [8.83, 8.05, 3.96], [6.79, 8.31, 9.48], [7.28, 3.08, 7.26], [5.17, 9.13, 2.82], [5.29, 0.12, 0.55], [7.91, 5.05, 1.91], [9.31, 1.35, 5.83], [1.39, 9.29, 8.83], [8.08, 2.08, 9.77], [9.83, 2.76, 3.25], [1.68, 1.62, 8.86], [0.08, 6.44, 8.12], [6.2, 8.61, 5.73], [4.4, 4.65, 6.61], [3.29, 7.43, 7.58], [7.84, 1.17, 2.19], [1.73, 1.42, 6.07], [0.27, 5.1, 2.84], [3.47, 9.96, 5.3], [3.0, 5.13, 1.74], [10.08, 3.32, 7.88], [5.63, 3.45, 1.6], [5.06, 2.52, 8.84]], "Sn": [[8.68, 1.75, 7.85], [7.73, 7.29, 5.54], [3.65, 3.23, 2.24], [6.01, 8.72, 0.65], [8.29, 1.84, 4.11], [2.4, 8.31, 4.99], [0.5, 9.3, 1.95], [1.2, 5.88, 1.22], [0.62, 0.2, 9.84], [1.33, 2.93, 7.33], [3.67, 10.06, 1.84]], "Zn": [[2.48, 10.46, 7.15], [3.95, 1.29, 9.88], [5.42, 3.24, 5.71], [5.35, 10.11, 4.71], [2.02, 6.26, 8.5], [5.11, 7.24, 3.35], [0.02, 8.46, 7.63], [6.7, 6.48, 8.83], [6.75, 3.39, 9.17], [0.23, 5.84, 6.32], [7.64, 9.98, 6.17], [7.82, 6.92, 2.4], [7.88, 4.5, 6.23], [8.1, 9.45, 8.72], [9.69, 4.99, 9.1], [6.5, 5.02, 0.53], [8.86, 1.15, 0.57], [0.19, 0.23, 5.31], [8.19, 9.75, 3.02], [3.32, 8.72, 9.09], [6.36, 4.51, 3.23], [9.51, 4.09, 1.75], [4.19, 4.23, 8.49], [3.25, 1.35, 4.69], [3.99, 6.36, 0.39], [0.71, 3.71, 4.11], [0.63, 1.58, 2.32], [3.18, 5.05, 5.1], [6.02, 1.53, 1.65], [4.85, 6.72, 6.61], [5.34, 0.96, 7.57], [10.21, 6.69, 3.75], [1.44, 3.16, 10.3]]}}, "density": {"method": "The volume that VASP's r²SCAN+rVV10 gave after the learned potential's quench.", "known_error": "It was 4% from the measured density (root mean square) in 45 oxide glasses and dense films.", "g_per_cm3": 6.0}, "thermal_conductivity": {"method": "Calculated by the harmonic theory of Allen and Feldman, in r²SCAN+rVV10 without spin, by our plane-wave PAW DFT code. That relaxed the cell's atoms again at its volume, to 0.003 eV/Å, and found its force constants by perturbation theory, at 500 eV and Γ. They were interpolated to 4×4×4 wavevectors, with the long-ranged forces of the Born charges. A mode's diffusivity sums its couplings to the others by the heat flux, and we gave that sum's delta function a Gaussian's standard deviation of 0.96 meV, which is four spacings of the lower half of the modes. The modes have Bose–Einstein statistics, and the structure is frozen at every temperature. Anharmonicity, the long free paths of sound waves, any electrons' heat and a film's interfaces are left out.", "known_error": "It usually reads low, and it failed its check on films. For about 55 bulk oxide glasses at room temperature, it gave a median 0.8 of the measured value, and 0.65 to 1.1 for eight in ten. About a quarter of those were measured as diffusivities, which we multiplied by our own heat capacities. For 19 oxide and nitride films the median was 0.8 too, but that range was 0.5 to 1.6, and it predicted the changes between one laboratory's films no better than assuming none. In–Zn and In–Ga–Zn oxides read 0.45 to 0.75, and no oxide of Hf or Zr could be checked. Other temperatures are nearly unchecked, and the cold values can be much lower still, as Si₃N₄'s was at 100 K.", "at_300_k_w_per_m_k": 0.818, "along_x_y_and_z_at_300_k_w_per_m_k": [0.801, 0.806, 0.845], "by_temperature_w_per_m_k": {"100 K": 0.466, "150 K": 0.609, "200 K": 0.706, "250 K": 0.772, "300 K": 0.818, "400 K": 0.872, "500 K": 0.901, "600 K": 0.918}}, "dielectric_response": {"method": "Perturbation theory in r²SCAN+rVV10 by our DFT code, on a shifted 2×2×2 mesh, with the ions' part from the harmonic modes at Γ. One soft mode can dominate that part in a cell.", "known_error": "These weren't themselves checked against measurements. In 356 oxide cells both constants were a median 2% above those of a method in VASP, whose static constant erred by about 25% against measured oxides. That one was 1.6 to 1.8 times too high for five of nine films with much La or Zr, and only 0.4 to 0.6 of the four highest measured constants, those of Nb₂O₅, SrTa₂O₆, LaLuO₃ and a bismuth borate.", "electronic_dielectric_constant": 4.32, "static_dielectric_constant": 13.4, "mean_born_charges_e": {"O": -2.07, "Sn": 3.87, "Zn": 2.16}}, "notes_on_the_results": {"remarks": ["1 of the 6 melts showed Bragg peaks at first, and ended amorphous only when cooled again, faster."]}, "run_times": ["r²SCAN+rVV10 relaxation, perturbation theory with a field and Allen–Feldman sums in our DFT code (99 atoms): 601 s on 16 vCPUs (AMD EPYC)."]}